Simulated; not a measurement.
{"formula": "CsSc(HPO4)2", "space_group": "P2_1/c", "property": "band gap under pressure", "method": {"name": "r²SCAN, from cells of slightly less and more volume with the shape and atoms relaxed, at 0 K", "program": "dft", "known_error": "In our tests of r²SCAN on nine mostly stiff crystals without moments, the gap's dE/d ln V was on average 1.0 eV from the measured one and its dE/dP 7 meV per GPa, though a soft crystal's error per GPa can be many times that."}, "notes": ["The remaining notes are on the crystal's structure and ground state.", "The gap in r²SCAN is typically 20 to 30% too narrow, by our tests."], "values": {"gap_slope_with_pressure_meV_per_GPa": 66.9, "gap_slope_with_log_volume_eV": -3.07, "least_direct_gap_slope_with_log_volume_eV": -3.09, "hydrostatic_bulk_modulus_GPa": 46.0}, "structure": {"cell": {"a": 5.375, "b": 9.2, "c": 14.684, "beta": 94.25}, "sites": [["Cs", "4e", 0.2355, 0.0032, 0.3899], ["Sc", "4e", 0.2503, 0.0362, 0.8487], ["H", "4e", 0.2403, 0.7061, 0.5449], ["H", "4e", 0.3326, 0.1979, 0.6714], ["P", "4e", 0.2191, 0.1522, 0.0611], ["P", "4e", 0.2714, 0.7453, 0.191], ["O", "4e", 0.0501, 0.6152, 0.4201], ["O", "4e", 0.064, 0.6489, 0.7091], ["O", "4e", 0.2378, 0.5966, 0.2331], ["O", "4e", 0.2438, 0.1758, 0.9599], ["O", "4e", 0.2595, 0.7084, 0.0839], ["O", "4e", 0.2803, 0.1915, 0.6053], ["O", "4e", 0.4063, 0.0443, 0.1036], ["O", "4e", 0.4694, 0.193, 0.7805]], "relaxed_in": "r²SCAN", "starting_structure": "a measured one from the Crystallography Open Database"}, "ground_state": {"method": "r²SCAN", "program": "dft", "energy_above_hull_meV_per_atom": 0, "band_gap_eV": 5.61, "magnetic_order": "none"}, "notes_on_the_results": {"notes": ["With 2% less and more volume (steps of 0.02 in ln V), and the shape and atoms relaxed, the pressure changes by +0.99 and −0.85 GPa, which is a bulk modulus of 46.0 GPa. Each 1% of volume changes a by 0.23%, b by 0.38% and c by 0.38%, and the angles too.", "The r²SCAN gap changes by +62 meV when squeezed and by −61 meV when stretched, so dE/d ln V is −3.07 eV and dE/dP is 66.9 meV per GPa.", "The gap stays direct, so the least direct gap has nearly the same slope."]}, "run_times": {"this_property": ["r²SCAN relaxation in a fixed cell, 9 runs (56 atoms, 60 k-points): from 21 s (2 steps) to 2.3 min (7 steps) on 16 vCPUs, summing to 11 min.", "r²SCAN single point with band energies, 3 runs (56 atoms, 16 k-points): from 13 s (bands at 24 k-points) to 26 s (bands at 42 k-points) on 16 vCPUs (AMD EPYC), summing to 61 s.", "Together these used 3.2 vCPU-hours."]}}